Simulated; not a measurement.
{"formula": "BaCuTeF", "space_group": "P4/nmm", "property": "surface energy and band edges", "of": {"face": "(1 0 1)", "termination": "Te, with CuF at 0.64 Å beneath it as cut"}, "method": {"name": "r²SCAN on a slab, with HSE06 for the band edges that are marked so", "program": "dft", "known_error": "In our tests on ten faces, ionisation energies were on average 0.4 eV off in HSE06 and 0.8 in r²SCAN, and up to 1.1 and 1.7 too low (MgO), and seven faces' affinities 0.3 and 0.4 eV off on average, and up to 0.9 and 1.2; the surface energy is untested."}, "notes": ["The band edges are the crystal's own, and leave out the face's states in the gap.", "The cut breaks 8.7 Ba–Te (3.57 Å), 4.3 Ba–F (2.66 Å), 4.3 Cu–Cu (3.13 Å) and 4.3 Cu–Te (2.67 Å) bonds per nm², for the two new faces together.", "The Cu–Cu pairs were taken for bonds by their distances alone. Here those atoms are at most weakly bonded to each other, so those pairs are better read as contacts.", "The slab is bare and stoichiometric. A learned potential (PET-OMat) chose its cut and starting positions, from which r²SCAN relaxed it, with its middle held. A reconstruction may have been missed.", "The remaining notes are on the crystal's structure and ground state.", "r²SCAN puts Cu's and Ag's filled d levels too high, so such a compound's gap is typically 0.6 to 1.1 eV too narrow, and can close.", "With spin–orbit coupling a gap in r²SCAN is usually too narrow, so it needn't be nearer the real one than the gap without."], "caution": "Some of these results are doubtful; see the notes after them.", "values": {"surface_energy_J_per_m2": 0.41, "ionisation_energy_eV": 3.99, "electron_affinity_eV": 2.77, "ionisation_energy_hse06_eV": 4.49, "electron_affinity_hse06_eV": 2.55, "gap_at_face_eV": 1.11, "filled_surface_states_above_valence_top_eV": 0.11, "tensile_surface_stress_averaged_over_directions_N_per_m": 0.7, "outer_atoms_move_out_from_slab_middle_A": {"Te": 0.05}}, "structure": {"origin_choice": 2, "cell": {"a": 4.422, "c": 9.415}, "sites": [["Ba", "2c", 0.25, 0.25, 0.3433], ["Cu", "2a", 0.75, 0.25, 0], ["Te", "2c", 0.25, 0.25, 0.8401], ["F", "2b", 0.75, 0.25, 0.5]], "relaxed_in": "r²SCAN", "starting_structure": "a calculated one from the Materials Project", "slab": {"atoms": 40, "thickness_A": 20.0, "surface_cell": {"a": 4.42, "b": 10.4, "gamma": 90.0}}}, "ground_state": {"method": "r²SCAN", "program": "dft", "energy_above_hull_meV_per_atom": 0, "magnetic_order": "none"}, "notes_on_the_results": {"notes": ["The surface stress isn't converged with thickness: a thinner slab gives 1.0 N/m.", "The values leave out spin–orbit coupling, which takes the crystal's gap from 1.23 to 1.07 eV, and can move both band edges."]}, "run_times": {"this_property": ["The learned potential PET-OMat, first guess at the structure, which DFT may not use (8 atoms): 7 s on 4 vCPUs (Intel Xeon).", "The learned potential PET-OMat, screening and relaxations of candidate slabs, 3 runs (at most 128 atoms): from 37 s (1 face) to 2.8 min (13 faces) on 16 vCPUs, summing to 4.1 min.", "r²SCAN relaxation in a fixed cell, 8 runs (8 k-points, cell with vacuum): from 21 s (24 atoms, 6 steps) to 86 s (48 atoms, 11 steps) on 16 vCPUs (AMD EPYC), summing to 5.4 min.", "r²SCAN single point, 5 runs (cell with vacuum): from 20 s (32 atoms, 10 k-points) to 33 s (48 atoms, 10 k-points) on 16 vCPUs (AMD EPYC), summing to 2.0 min.", "r²SCAN single point, 9 runs: from 10 s (8 atoms, 60 k-points) to 52 s (24 atoms, 10 k-points, cell with vacuum) on 4 vCPUs (AMD EPYC), summing to 4.5 min.", "r²SCAN single point with band energies, 4 runs (bands at 21 k-points, cell with vacuum): from 57 s (40 atoms, 10 k-points) to 74 s (48 atoms, 10 k-points) on 16 vCPUs (AMD EPYC), summing to 4.3 min.", "r²SCAN single point with band energies, 2 runs (8 atoms, bands at 1 k-point): 8 s (75 k-points) and 9 s (72 k-points) on 4 vCPUs (AMD EPYC).", "HSE06 single point (8 atoms, 72 k-points): 15 s on 16 vCPUs (AMD EPYC).", "HSE06 single point, 3 runs (cell with vacuum): from 5.4 min to 9.6 min (both of those: 24 atoms, 6 k-points) on 16 vCPUs, summing to 22 min.", "Together these used 11 vCPU-hours.", "These runs were for 4 cuts of its faces together."]}}